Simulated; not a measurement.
{"formula": "Hf2Zr3Rh3", "space_group": "Immm", "property": "relaxed structure and formation energy", "method": {"name": "r²SCAN", "program": "dft", "known_error": "On alloys and other crystals with few anions or none in our tests, it missed measured formation enthalpies by 0.05 eV per atom and volumes by 1.5% on average. Its competing phases and elements may have used any of our builds. Put on one zero, their energies agreed within 0.13 meV per atom in nine of ten, but about one magnetic run in fifty ended in another state."}, "notes": ["A learned potential took the relaxation's first steps, and DFT finished it. No distortion of lower symmetry was looked for, except any that an order of spins or orbitals brings, so the crystal may be unstable against one.", "The values with spin–orbit coupling rest on a further run, with no atom moved. All the others leave it out.", "The hull is built from a list of measured and predicted phases of these elements, in the same method. Most of those were relaxed by a learned potential and then loosely by DFT, which in a few left the potential's cell as it was.", "In our tests the cohesive energies of 22 transition metals missed by 0.4 eV per atom on average, and a compound carries its elements' errors in proportion.", "The states at the Fermi level are averaged over about 0.1 eV.", "A label such as Zr1 counts that element's sites, in the structure's order.", "The formation energy is relative to hcp Hf, ω-Zr (lower in r²SCAN than its usual form) and fcc Rh.", "Our list of phases has no other structure of this formula, so none was compared."], "values": {"formation_energy_eV_per_atom": -0.602, "energy_above_hull_meV_per_atom": 100, "cohesive_energy_eV_per_atom": 6.37, "band_gap_eV": 0.0, "states_at_fermi_level_per_eV_per_atom": 0.9, "unenhanced_sommerfeld_coefficient_mJ_per_K2_per_mol_of_atoms": 2.11, "density_g_per_cm3": 10.46, "volume_Å3_per_atom": 18.64, "magnetic_order": "none", "formation_energy_with_spin_orbit_eV_per_atom": -0.603, "band_gap_with_spin_orbit_eV": 0.0, "states_at_fermi_level_with_spin_orbit_per_eV_per_atom": 0.9, "dimensions_of_bonding": 3, "is_polar": false, "nearest_neighbours_Å": {"Hf–Rh": 2.78, "Zr–Rh": 2.79}, "neighbours": {"Hf": "2 Rh at 2.78 Å, 6 Hf (4 at 2.95 and 2 at 3.41 Å) and 4 Zr (2 at 3.14 and 2 at 3.23 Å)", "Zr1": "8 Rh (4 at 2.80 and 4 at 2.91 Å) and 6 Zr (4 at 3.24 and 2 at 3.41 Å)", "Zr2": "6 Rh (2 at 2.79 and 4 at 2.91 Å), 4 Hf (2 at 3.14 and 2 at 3.23 Å) and 4 Zr (2 at 3.24 and 2 at 3.41 Å)", "Rh1": "8 Zr (4 at 2.79 and 4 at 2.91 Å) and 4 Rh at 3.24 Å", "Rh2": "2 Hf at 2.78 Å, 6 Zr (2 at 2.80 and 4 at 2.91 Å) and 2 Rh at 3.24 Å"}, "lowest_mixture_of_other_formulas": [{"formula": "HfZrRh2", "space_group": "Cmcm", "share_of_atoms": 0.75, "formation_energy_eV_per_atom": -0.929, "structure_is_from": "OQMD"}, {"formula": "HfZr2", "space_group": "P6/mmm", "share_of_atoms": 0.188, "formation_energy_eV_per_atom": -0.03, "structure_is_from": "OQMD"}, {"formula": "Zr", "share_of_atoms": 0.062}], "energy_above_that_mixture_meV_per_atom": 100}, "structure": {"cell": {"a": 3.407, "b": 4.729, "c": 18.511}, "sites": [["Hf", "4i", 0, 0, 0.2383], ["Zr", "2a", 0, 0, 0], ["Zr", "4j", 0.5, 0, 0.3806], ["Rh", "2c", 0.5, 0.5, 0], ["Rh", "4j", 0.5, 0, 0.1197]], "relaxed_in": "r²SCAN", "before_relaxation": {"source": "a calculated one from the Alexandria database", "space_group": "Immm", "cell": {"a": 3.383, "b": 4.785, "c": 18.685}, "sites": [["Hf", "4i", 0, 0, 0.2389], ["Zr", "2a", 0, 0, 0], ["Zr", "4j", 0.5, 0, 0.3801], ["Rh", "2c", 0.5, 0.5, 0], ["Rh", "4j", 0.5, 0, 0.1211]]}}, "notes_on_the_results": {"notes": ["No lower state came from starting with parallel or opposed spins."]}, "run_times": {"relaxation_and_ground_state": ["The learned potential PET-MAD, first guess at the structure, which DFT may not use (8 atoms): 14 s on 4 vCPUs (Intel Xeon).", "r²SCAN single point, 16 runs (8 atoms): from 10 s (200 k-points, light settings) to 41 s (200 k-points, spin-polarised, light settings) on 4 vCPUs (Intel Xeon), summing to 6.7 min.", "r²SCAN single point, 4 runs (16 atoms, 100 k-points, spin-polarised, light settings): 14 to 21 s each on 16 vCPUs (AMD EPYC), summing to 69 s.", "r²SCAN relaxation, 2 runs (8 atoms, 5 steps): 9 s (336 k-points) and 13 s (640 k-points) on 16 vCPUs (AMD EPYC).", "r²SCAN single point with band energies (8 atoms, 336 k-points, bands at 286 k-points): 10 s on 16 vCPUs (AMD EPYC).", "r²SCAN single point with density of states (8 atoms, 120 k-points, 960-point k-mesh for the density of states): 36 s on 4 vCPUs (Intel Xeon).", "r²SCAN+SOC single point with density of states (8 atoms, 120 k-points, 960-point k-mesh for the density of states): 38 s on 16 vCPUs (Intel Xeon).", "Together these used 67 vCPU-minutes."]}}